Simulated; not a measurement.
{"formula": "Ba2Zr3S8", "space_group": "C2/m", "property": "band gap under pressure", "method": {"name": "r²SCAN+rVV10, from cells of slightly less and more volume with the shape and atoms relaxed, at 0 K", "program": "dft", "known_error": "In our tests of r²SCAN on nine mostly stiff crystals without moments, the gap's dE/d ln V was on average 1.0 eV from the measured one and its dE/dP 7 meV per GPa, though a soft crystal's error per GPa can be many times that."}, "notes": ["The remaining notes are on the crystal's structure and ground state.", "The gap in r²SCAN+rVV10 is typically 20 to 30% too narrow, by our tests."], "caution": "Some of these results are doubtful; see the notes after them.", "values": {"gap_slope_with_pressure_meV_per_GPa": -13.6, "gap_slope_with_log_volume_eV": 0.71, "least_direct_gap_slope_with_log_volume_eV": 1.24, "hydrostatic_bulk_modulus_GPa": 52.1}, "structure": {"cell": {"a": 14.863, "b": 7.653, "c": 6.583, "beta": 108.23}, "sites": [["Ba", "4i", 0.2637, 0, 0.8281], ["Zr", "2a", 0, 0, 0], ["Zr", "4h", 0, 0.2618, 0.5], ["S", "4i", 0.0994, 0, 0.3977], ["S", "4i", 0.39, 0, 0.5337], ["S", "8j", 0.1001, 0.2308, 0.8928]], "relaxed_in": "r²SCAN+rVV10", "starting_structure": "a calculated one from the Alexandria database"}, "ground_state": {"method": "r²SCAN+rVV10", "program": "dft", "energy_above_hull_meV_per_atom": 52, "band_gap_eV": 1.81, "magnetic_order": "none"}, "notes_on_the_results": {"notes": ["With 2% less and more volume (steps of 0.02 in ln V), and the shape and atoms relaxed, the pressure changes by +1.08 and −1.00 GPa, which is a bulk modulus of 52.1 GPa. Each 1% of volume changes a by 0.44%, b by 0.42% and c by 0.19%, and the angles too.", "The r²SCAN+rVV10 gap changes by −16 meV when squeezed and by +13 meV when stretched, so dE/d ln V is 0.71 eV and dE/dP is −13.6 meV per GPa.", "The least direct gap changes by −27 meV when squeezed and by +22 meV when stretched, so its dE/d ln V is 1.24 eV and its dE/dP is −23.9 meV per GPa.", "A slope of under 1 eV in the volume is within the method's error, so even its sign is unsure."]}, "run_times": {"this_property": ["r²SCAN+rVV10 relaxation in a fixed cell, 7 runs (13 atoms, 120 k-points): from 13 s (1 step) to 22 s (5 steps) on 16 vCPUs (AMD EPYC), summing to 2.1 min.", "r²SCAN+rVV10 single point with band energies, 3 runs (13 atoms, 30 k-points, bands at 35 k-points): 7 to 9 s each on 16 vCPUs (AMD EPYC), summing to 23 s.", "Together these used 40 vCPU-minutes."]}}